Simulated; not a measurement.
{"formula": "ZnSc2GeO6", "space_group": "R3", "property": "phonon spectrum", "method": {"name": "harmonic phonons by finite displacements in r²SCAN", "program": "The DFT code for the forces and phonopy 4.13 for the dynamical matrices, with our own scripts for the force constants, their interpolation and the sums", "known_error": "In our tests of r²SCAN on insulators without moments, the highest optical frequency at Γ, without any longitudinal shift, was typically 1.3% from the measured one (91 crystals) and the entropy at 298 K 1.2% (62), with nine in ten within about 6 and 4%, but one soft polar mode was 30% too low. Those tests had phonopy's usual interpolation, and not this one, which hasn't been tested against measurement. It's least sure for the softest sound waves, which it can make too stiff or too soft, and so for the displacements, above all in layers, chains or molecules."}, "notes": ["The force constants are from frozen waves at 4 distinct wavevectors, on a superlattice that is at least 10 Å across.", "The LO–TO splitting is from Born charges and ε∞ found by perturbation theory with r²SCAN.", "The optical frequencies at Γ are without the shift of the longitudinal modes.", "The sums over the modes are given whether or not the crystal survives to each temperature, and leave out anharmonicity and thermal expansion.", "An instability between the calculated wavevectors could be missed, as could a weak one to a uniform strain.", "The Debye temperature is that of a Debye spectrum with the same mean frequency, and can lie far from the usual one, which rests on the sound waves.", "Wavevectors q are in the reciprocal axes of the conventional cell.", "The remaining notes are on the crystal's structure and ground state.", "The gap in r²SCAN is typically 20 to 30% too narrow, by our tests."], "structure": {"cell": {"a": 5.185, "c": 13.893}, "sites": [["Zn", "3a", 0, 0, 0], ["Sc", "3a", 0, 0, 0.2218], ["Sc", "3a", 0, 0, 0.729], ["Ge", "3a", 0, 0, 0.5212], ["O", "9b", 0.0349, 0.3376, 0.1233], ["O", "9b", 0.0447, 0.6617, 0.2818]], "relaxed_in": "r²SCAN", "starting_structure": "a calculated one from the Alexandria database"}, "values": {"has_imaginary_modes": false, "highest_frequency_cm-1": 725, "optical_frequencies_at_gamma_cm-1": [105, 190, 190, 218, 249, 249, 277, 280, 280, 331, 331, 363, 363, 375, 413, 425, 425, 446, 446, 465, 533, 533, 546, 615, 615, 629, 671], "highest_longitudinal_frequency_at_gamma_cm-1": 725, "frequencies_at_zone_boundary_cm-1": {"q = (1/2, 0, 1/2)": [87, 106, 115, 134, 158, 183, 213, 235, 241, 280, 301, 310, 328, 337, 356, 366, 396, 409, 434, 437, 452, 453, 504, 517, 548, 574, 637, 650, 678, 693], "q = (0, 1/2, 1)": [97, 113, 139, 148, 157, 179, 201, 220, 234, 244, 275, 311, 336, 363, 368, 377, 393, 405, 420, 452, 468, 479, 503, 538, 559, 573, 606, 649, 655, 693], "q = (0, 0, 3/2)": [102, 102, 114, 145, 145, 177, 208, 270, 270, 286, 286, 296, 348, 348, 365, 365, 372, 421, 421, 432, 448, 448, 553, 553, 553, 596, 596, 621, 665, 707]}, "dispersion_cm-1": {"(ζ, 0, 0)": {"ζ = 0": [0, 0, 0, 105, 190, 194, 218, 249, 251, 277, 280, 289, 331, 337, 363, 375, 385, 413, 425, 432, 446, 465, 525, 533, 546, 611, 615, 629, 671, 725], "ζ = 3/4*": [84, 98, 127, 138, 166, 182, 208, 227, 252, 277, 291, 311, 334, 350, 363, 377, 391, 396, 426, 446, 450, 475, 521, 532, 555, 573, 614, 637, 671, 697], "ζ = 3/2": [97, 113, 139, 148, 157, 179, 201, 220, 234, 244, 275, 311, 336, 363, 368, 377, 393, 405, 420, 452, 468, 479, 503, 538, 559, 573, 606, 649, 655, 693]}, "(ζ, ζ, 0)": {"ζ = 0": [0, 0, 0, 105, 190, 194, 218, 249, 251, 277, 280, 289, 331, 337, 363, 375, 385, 413, 425, 432, 446, 465, 525, 533, 546, 611, 615, 629, 671, 725], "ζ = 1/3*": [91, 116, 130, 147, 159, 176, 182, 221, 250, 266, 279, 322, 332, 354, 362, 381, 393, 410, 432, 445, 460, 470, 492, 508, 550, 576, 631, 654, 662, 691], "ζ = 1/2": [97, 113, 139, 148, 157, 179, 201, 220, 234, 244, 275, 311, 336, 363, 368, 377, 393, 405, 420, 452, 468, 479, 503, 538, 559, 573, 606, 649, 655, 693]}, "(0, 0, ζ)": {"ζ = 0": [0, 0, 0, 127, 190, 190, 218, 249, 249, 280, 280, 331, 331, 345, 363, 363, 386, 425, 425, 437, 446, 446, 533, 533, 536, 615, 615, 624, 662, 709], "ζ = 3/4*": [62, 63, 108, 136, 161, 180, 208, 251, 268, 279, 293, 323, 337, 340, 356, 374, 378, 416, 428, 437, 442, 454, 538, 541, 544, 603, 611, 621, 665, 708], "ζ = 3/2": [102, 102, 114, 145, 145, 177, 208, 270, 270, 286, 286, 296, 348, 348, 365, 365, 372, 421, 421, 432, 448, 448, 553, 553, 553, 596, 596, 621, 665, 707]}}, "density_of_states": {"bin_width_cm-1": 40, "percent_of_modes": [0, 1, 7, 7, 6, 6, 7, 6, 7, 10, 7, 8, 5, 6, 4, 4, 6, 3, 0]}, "mean_frequency_cm-1": 371, "mean_frequency_by_element_cm-1": {"Zn": 164, "Sc": 285, "Ge": 267, "O": 452}, "debye_temperature_of_the_mean_frequency_K": 712, "widest_gap_cm-1": 12, "branch_groups": [{"branches": 29, "range_cm-1": [0, 678], "kinetic_energy_percent": {"O": 59, "Sc": 20, "Zn": 10, "Ge": 10}}, {"branches": 1, "range_cm-1": [690, 725], "kinetic_energy_percent": {"O": 86}}], "zero_point_energy_meV_per_atom": 69.1, "vibrational_free_energy_meV_per_atom": {"50 K": 69, "100 K": 68, "200 K": 60, "298 K": 46, "600 K": -34, "1000 K": -195}, "vibrational_entropy_J_per_K_mol_atoms": {"50 K": 0.8, "100 K": 3.6, "200 K": 10.8, "298 K": 17.4, "600 K": 32.3, "1000 K": 44.5}, "isochoric_heat_capacity_J_per_K_mol_atoms": {"50 K": 2.1, "100 K": 6.6, "200 K": 14.5, "298 K": 18.8, "600 K": 23.1, "1000 K": 24.2}, "isochoric_specific_heat_at_298_K_J_per_g_K": 0.58, "mean_on_site_force_constant_N_per_m": {"Zn": 141, "Sc": 257, "Ge": 393, "O": 214}, "rms_displacement_along_one_axis_at_298_K_Å": {"Zn": 0.088, "Sc": 0.067, "Ge": 0.061, "O": 0.074}, "rms_displacement_along_one_axis_at_0_K_Å": {"Zn": 0.044, "Sc": 0.041, "Ge": 0.034, "O": 0.053}, "rms_displacement_by_axis_at_298_K_Å": {"Zn": {"c": 0.108, "perpendicular to c": 0.076}, "Sc": {"c": 0.07, "perpendicular to c": 0.066}, "Ge": {"c": 0.063, "perpendicular to c": 0.06}, "O": {"c": 0.078, "perpendicular to c": 0.072}}}, "ground_state": {"method": "r²SCAN", "program": "dft", "energy_above_hull_meV_per_atom": 63, "magnetic_order": "none"}, "notes_on_the_results": {"notes": ["For the interpolation, each force constant, apart from the dipoles' part, which is summed by Ewald's method, is shared among its pair's periodic images, with weights that fall as the seventh power of their distance, and the shares are then adjusted to meet Born and Huang's conditions of rotational invariance and zero stress. That leaves the modes at the superlattice's own wavevectors as they were calculated.", "The zone's boundary is listed only where a wave doubles the cell. The softest mode there has 82% of its kinetic energy on Zn and 11% on Sc, and moves the atoms mostly along c. Zn moves furthest.", "The dispersion's lines are in the reciprocal axes of the conventional cell, and run from Γ up to the wave that doubles the primitive cell. A point with * is interpolated, which is least sure for the lowest branches, and can make a real mode imaginary, or an imaginary one real. At ζ = 0 the longitudinal modes have their shift for that direction."]}, "run_times": {"this_property": ["r²SCAN single point, 93 runs: from 13 s (10 atoms, 128 k-points) to 35 s (20 atoms, 64 k-points) on 4 vCPUs (AMD EPYC), summing to 40 min.", "r²SCAN DFPT permittivity and Born charges with their ground state (10 atoms, 98 k-points, further k-points of its own for the field's response): 11 s on 16 vCPUs (AMD EPYC).", "phonopy, phonon spectrum and thermal properties from given force constants (10 atoms): 5 s on 4 vCPUs (AMD EPYC).", "phonopy, phonon spectrum and thermal properties from given force constants (10 atoms): 43 s on 1 vCPU (Intel Xeon).", "phonopy, phonon density of states from given force constants (10 atoms): 20 s on 1 vCPU (Intel Xeon).", "phonopy, phonon dispersion from given force constants (10 atoms): 1 s on 1 vCPU (Intel Xeon).", "Together these used 2.7 vCPU-hours."]}}